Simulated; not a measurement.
{"formula": "CsW3Br3Cl4", "space_group": "P-31c", "property": "electric field gradients and quadrupole couplings", "method": {"name": "r²SCAN+U+rVV10 (U = 3 eV on W)", "program": "dft", "known_error": "In our tests on 74 crystals, none a known magnet or with a U, 83 quadrupole couplings lay typically 10% from the measured ones, but small ones can be far off, and in four salts with nearly degenerate d orbitals Fe's Mössbauer splittings were mostly 1.6 to 3 times too large."}, "notes": ["The gradients are for atoms at rest. Vzz is the tensor's principal value of largest size. A coupling is the size of eQVzz/h, for the isotope's tabulated quadrupole moment Q (Stone, IAEA, INDC(NDS)-0833, 2021). A site's number counts its element's sites in the structure's order.", "Spin–orbit coupling is left out, which can move the gradients at and beside W. In our tests it moved some heavy elements' by next to nothing, and Bi's in Bi₂Se₃ by over half.", "We haven't compared a gradient at W with measurement, so the known error doesn't cover it.", "The remaining notes are on the crystal's structure and ground state.", "A U works against bonds between atoms of Mo or W, and favours moments in their place. There are such bonds in this crystal, whose energy above the hull may therefore be much too high, unless the competing phases have them too.", "In our tests on five chlorides and bromides, the gap in r²SCAN with a U was up to 1.5 eV too narrow.", "With spin–orbit coupling a gap in r²SCAN+U+rVV10 is usually too narrow, so it needn't be nearer the real one than the gap without."], "caution": "The crystal's structure or ground state is in some doubt; see the notes after the results.", "values": {"sites": {"Cs1": {"Vzz_1e21_V_per_m2": 8.43, "asymmetry": 0.0, "isotope": "133Cs", "quadrupole_coupling_size_MHz": 0.699, "highest_NQR_line_MHz": 0.15}, "Cs2": {"Vzz_1e21_V_per_m2": -0.9, "asymmetry": 0.0, "isotope": "133Cs", "quadrupole_coupling_size_MHz": 0.075, "highest_NQR_line_MHz": 0.016}, "W": {"Vzz_1e21_V_per_m2": -34.2, "asymmetry": 0.09}, "Br": {"Vzz_1e21_V_per_m2": 20.8, "asymmetry": 0.22, "isotope": "79Br", "quadrupole_coupling_size_MHz": 155, "highest_NQR_line_MHz": 78.2}, "Cl1": {"Vzz_1e21_V_per_m2": 7.82, "asymmetry": 0.0, "Vzz_axis": "along c", "isotope": "35Cl", "quadrupole_coupling_size_MHz": 15.5, "highest_NQR_line_MHz": 7.73}, "Cl2": {"Vzz_1e21_V_per_m2": 8.37, "asymmetry": 0.29, "Vzz_axis": "at 37° to its shortest bond (to W)", "isotope": "35Cl", "quadrupole_coupling_size_MHz": 16.5, "highest_NQR_line_MHz": 8.38}}}, "structure": {"cell": {"a": 10.037, "c": 14.723}, "sites": [["Cs", "2b", 0, 0, 0], ["Cs", "2c", "1/3", "2/3", 0.25], ["W", "12i", 0.1824, 0.517, 0.6778], ["Br", "12i", 0.0426, 0.3522, 0.0836], ["Cl", "4f", "1/3", "2/3", 0.5421], ["Cl", "12i", 0.0454, 0.3734, 0.8212]], "relaxed_in": "r²SCAN+U+rVV10 (U = 3 eV on W)", "starting_structure": "a measured one from the Crystallography Open Database"}, "ground_state": {"method": "r²SCAN+U+rVV10", "program": "dft", "energy_above_hull_meV_per_atom": 239, "magnetic_order": "none"}, "notes_on_the_results": {"notes": ["By Löwdin's projections, Cl1's p orbital along the axis of Vzz holds 1.66 electrons, and the two across it 1.78 each on average; Cl2's p orbital along the axis of Vzz holds 1.67 electrons, and the two across it 1.80 each on average. These counts move charge from anions to cations, so they compare only between sites with like neighbours, and to about 0.03 electron. In our tests an imbalance of under 0.2 electron followed the gradient poorly.", "The remaining notes are on the crystal's structure and ground state.", "The crystal's relaxation began in space group P31c with 44 atoms in the primitive cell, and ended within 0.03 Å of the higher symmetry of space group P-31c.", "The lowest calculated mixture of competing phases rests on the fitted energy of W, with which that metal's compounds are usually off by 0.1 eV for each of its atoms, and seldom by over 0.3. Alloys and other metal-rich compounds of W are left out in r²SCAN+U+rVV10, and one of them might lower the mixture.", "The ground state's band edges weren't searched for again with spin–orbit coupling, so its gap with that may be too wide."]}, "run_times": {"this_property": ["r²SCAN+U+rVV10 single point with electric field gradients (44 atoms, 48 k-points): 63 s on 16 vCPUs (AMD EPYC).", "r²SCAN+U+rVV10 single point (44 atoms, 48 k-points): 92 s on 16 vCPUs (AMD EPYC).", "Together these used 41 vCPU-minutes."]}}